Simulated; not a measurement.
{"material": "amorphous SiO₂/largely crystalline HfO₂ with an oxide layer of 75% Pr and 25% Zr", "family": "dipole layers between amorphous silica and largely crystalline hafnia", "design": {"dopant": "Zr", "codopant": "Pr", "share": 75}, "added_cations_1e14_per_cm2": {"Pr": 5.44, "Zr": 1.81}, "method": "Learned potentials made this structure. NEP89 quenched the two films, and PET-MAD relaxed them, and then, with every mass set to 25 u, melted the middle of the stack at 5000 K, held it at 3200 K for 4.5 ps, cooled it to 1400 K in 9 ps and then to 100 K, and relaxed it. r²SCAN in our DFT code at 500 eV (PAW, Γ point, dipole correction) then relaxed it for up to 12 steps, towards 0.12 eV/Å. Atoms tagged 0 stayed where the potentials put them, and those tagged 2 moved as one body. The undoped stacks' and crystalline oxides' values were calculated beforehand in our DFT code, with the same PAW files. A threshold shift is the vacuum step of a blank, which is the same stack with a layer of HfO₂, less this stack's. The learned potential is poor for open 4f shells, so it melted La in place of Pr, and only the DFT relaxation tells the two apart. There Pr is trivalent, with its 4f electrons held in the core, so their levels are left out of the gap.", "check_against_measurements": "This method missed its check: for six elements, differences between mean shifts were 0.32 V off, where 0.25 was allowed and predicting no change gives 0.44. That supports a large change's direction, and not its size. The other quantities are unchecked. No measured shift was compared for Pr. No measured shift was compared for Zr.", "limits": "There is no silicon channel, gate metal or fixed charge, and the layer was put at the interface by hand. The potentials have no explicit long-range electrostatics. PET-MAD's energies favour large dipoles more than r²SCAN's do, so it probably exaggerates differences between layers. The slab's free faces can set its gap. The melt's height is fixed by an assumed volume for each oxide, which the added thickness mostly repeats.", "note": "This is one small glass. Its step scatters from glass to glass by 0.6 to 1.2 V, depending on the layer, so only the mean of many is a prediction. A state's shares are as our DFT code divides it among the atoms, and another division would give other shares.", "caution": "Some of these results are doubtful; see the notes after them.", "zero_of_the_shifts": "The blank only adds HfO₂ to HfO₂, which should shift nothing, yet its vacuum step lies 0.26 ± 0.05 V from that of the stack with no layer, for an unknown cause. So the zero of these shifts is unsure by about that much, and those from the blank were mostly more negative than the measured ones.", "threshold_shift_of_all_cells_V": {"mean": -0.411, "standard_error": 0.062, "cells": 128, "mean_from_the_stack_with_no_layer": -0.146}, "r2SCAN": {"vacuum_step_hafnia_less_silica_eV": -0.24, "slab_gap_eV": 4.114, "highest_filled_state_shares": {"O": 0.96, "Si": 0.0, "Hf": 0.04, "Pr": 0.0, "Zr": 0.0}, "lowest_empty_state_shares": {"O": 0.62, "Si": 0.15, "Hf": 0.03, "Pr": 0.13, "Zr": 0.07}, "threshold_shift_V": -0.93, "largest_force_left_eV_per_angstrom": 0.108, "dopants": {"Pr": {"effective_coordination_number": 5.35, "oxygen_bond_angstrom": 2.408, "share_of_its_oxygens_on_Si": 0.37, "share_of_its_oxygens_on_Hf": 0.63}, "Zr": {"effective_coordination_number": 3.92, "oxygen_bond_angstrom": 1.987, "share_of_its_oxygens_on_Si": 0.62, "share_of_its_oxygens_on_Hf": 0.12}}, "Si_O_Si_bridges": 40, "oxygens_on_one_Si": 16, "O_O_bonds": 0}, "structure_from_the_learned_potentials": {"cell_angstrom": [10.5, 10.5, 29.0], "elements": "O O O O O Si Si O O O O O O O Si O O Si O O O Si Si Si Si O O Si O O O Si O Si O O O O O O O Si O O O Si O Si O O Si Si O O Si O Si O O Si Si O O O Si O Si O O Si O Si Hf Hf Hf Hf Hf O O O O Hf O O Hf O Hf Hf Hf O O O O Hf O Hf O O O O O O O O O O O O O O O Hf Hf O Hf O Hf O O O Hf O Hf O O O O Hf O Hf O Hf Hf Hf O O O O O O O O O Hf O O Pr Zr Pr O O Pr O Pr O O O Zr O O Pr O O Pr O", "tags": "111011110011111000011110100010110000011011011000010000010010110001100001212121212122212122111222111222212211211212212212111122111111212212212211111111111111111111111", "positions_angstrom": [[5.484, 0.657, 14.262], [2.718, 7.28, 10.149], [2.494, 4.669, 9.622], [6.349, 4.383, 5.512], [6.753, 8.783, 9.23], [2.046, 9.19, 15.034], [3.104, 5.765, 10.642], [1.723, 10.467, 16.016], [3.03, 7.819, 5.865], [0.044, 4.913, 8.243], [1.005, 9.118, 13.816], [10.202, 4.983, 11.419], [7.969, 0.547, 9.794], [4.751, 5.537, 10.646], [5.215, 9.597, 14.788], [4.617, 9.996, 6.033], [5.6, 1.878, 5.519], [1.66, 4.864, 8.299], [2.139, 3.711, 7.267], [6.066, 8.605, 13.893], [7.625, 9.23, 11.738], [8.71, 5.173, 12.091], [2.496, 8.67, 9.231], [7.954, 4.515, 5.777], [6.189, 4.995, 9.922], [3.749, 8.804, 8.214], [10.024, 2.492, 7.198], [2.183, 3.877, 5.646], [3.533, 2.347, 14.993], [4.959, 3.397, 7.592], [1.357, 2.832, 11.188], [1.021, 4.187, 12.027], [3.728, 3.622, 5.216], [8.817, 10.15, 5.913], [9.662, 0.844, 5.181], [1.021, 2.878, 5.051], [1.15, 9.013, 8.211], [10.083, 1.122, 18.924], [6.452, 6.208, 8.856], [2.187, 6.271, 7.704], [8.575, 4.082, 13.255], [4.362, 1.745, 13.752], [5.723, 0.973, 7.991], [9.295, 8.698, 9.735], [2.486, 9.84, 10.319], [6.803, 7.678, 8.064], [1.872, 5.429, 5.238], [10.202, 9.527, 8.695], [5.679, 7.827, 6.895], [10.262, 5.711, 15.88], [5.149, 3.364, 5.964], [10.038, 2.383, 5.57], [9.385, 9.998, 7.414], [8.171, 4.303, 7.392], [5.798, 0.552, 6.409], [3.946, 1.919, 9.664], [9.48, 3.697, 8.14], [8.848, 3.365, 5.031], [0.029, 0.494, 9.55], [4.233, 8.568, 6.7], [7.891, 9.476, 10.199], [9.184, 2.926, 9.532], [7.244, 10.468, 6.03], [8.555, 5.945, 5.26], [9.135, 7.288, 5.98], [2.348, 5.244, 11.995], [5.212, 2.34, 8.77], [8.223, 7.359, 7.338], [0.26, 7.228, 6.157], [1.817, 6.752, 6.193], [8.934, 8.699, 5.178], [9.31, 1.429, 10.21], [1.002, 1.374, 23.533], [7.496, 4.776, 19.774], [3.596, 3.124, 22.448], [3.398, 8.392, 19.615], [8.845, 6.624, 22.425], [3.543, 6.544, 17.904], [2.48, 4.872, 22.153], [7.656, 8.139, 18.148], [7.725, 4.875, 22.14], [10.015, 3.899, 15.088], [4.967, 3.128, 23.922], [7.409, 10.118, 23.958], [6.261, 1.372, 23.544], [6.295, 0.088, 19.734], [3.597, 6.626, 22.446], [8.107, 1.23, 19.561], [8.843, 10.124, 22.424], [2.154, 3.121, 23.969], [8.47, 6.664, 12.656], [2.054, 1.478, 18.342], [1.881, 8.968, 18.594], [6.262, 4.874, 23.542], [10.212, 3.123, 23.9], [1.006, 4.871, 23.535], [0.417, 6.578, 18.244], [0.641, 2.831, 16.297], [2.253, 4.228, 18.27], [5.006, 1.38, 21.963], [5.007, 8.374, 21.961], [7.41, 6.624, 23.956], [2.152, 6.624, 23.962], [7.732, 0.944, 17.603], [7.726, 8.373, 22.137], [10.254, 1.377, 21.943], [8.884, 3.203, 20.245], [5.591, 4.848, 15.865], [10.254, 8.378, 21.945], [5.813, 9.419, 16.295], [3.62, 3.098, 20.315], [6.263, 8.371, 23.54], [0.818, 10.362, 17.794], [7.41, 3.125, 23.958], [1.006, 8.375, 23.533], [3.271, 6.553, 20.424], [3.595, 10.127, 22.445], [4.966, 10.127, 23.917], [3.672, 10.269, 20.308], [2.151, 10.124, 23.966], [1.81, 6.142, 16.906], [9.814, 9.156, 17.149], [4.78, 1.45, 19.635], [5.695, 5.118, 18.856], [10.213, 6.625, 23.899], [4.966, 6.625, 23.921], [4.514, 2.188, 17.743], [7.936, 9.717, 16.549], [4.669, 6.183, 13.478], [3.799, 4.964, 19.384], [8.59, 9.917, 20.347], [9.236, 6.897, 17.31], [8.843, 3.124, 22.425], [2.557, 2.714, 16.788], [2.478, 1.376, 22.15], [10.254, 4.872, 21.947], [8.207, 7.715, 15.686], [2.481, 8.377, 22.152], [5.004, 4.878, 21.962], [8.343, 10.442, 14.758], [10.21, 10.13, 23.899], [7.725, 1.373, 22.147], [5.291, 3.025, 13.331], [7.032, 8.595, 20.004], [0.805, 3.84, 13.569], [2.725, 4.69, 15.751], [7.722, 1.829, 13.402], [2.53, 1.258, 10.838], [0.866, 2.707, 19.872], [7.905, 6.648, 20.356], [6.544, 2.705, 19.499], [6.146, 7.283, 12.193], [3.47, 1.175, 12.544], [5.738, 6.995, 17.006], [8.33, 2.848, 15.434], [8.166, 5.198, 17.933], [7.371, 5.12, 11.05], [4.283, 4.595, 14.434], [5.268, 8.176, 19.044], [3.631, 9.374, 14.61], [9.303, 8.6, 13.683], [6.133, 3.379, 9.682], [1.995, 7.764, 15.834], [6.603, 3.058, 16.98], [9.324, 1.495, 11.8]]}, "structure_after_r2SCAN": {"cell_angstrom": [10.5, 10.5, 29.0], "elements": "O O O O O Si Si O O O O O O O Si O O Si O O O Si Si Si Si O O Si O O O Si O Si O O O O O O O Si O O O Si O Si O O Si Si O O Si O Si O O Si Si O O O Si O Si O O Si O Si Hf Hf Hf Hf Hf O O O O Hf O O Hf O Hf Hf Hf O O O O Hf O Hf O O O O O O O O O O O O O O O Hf Hf O Hf O Hf O O O Hf O Hf O O O O Hf O Hf O Hf Hf Hf O O O O O O O O O Hf O O Pr Zr Pr O O Pr O Pr O O O Zr O O Pr O O Pr O", "tags": "111011110011111000011110100010110000011011011000010000010010110001100001212121212122212122111222111222212211211212212212111122111111212212212211111111111111111111111", "positions_angstrom": [[5.354, 0.937, 14.282], [2.688, 7.327, 10.151], [2.515, 4.703, 9.615], [6.349, 4.383, 5.512], [6.73, 8.787, 9.218], [1.864, 9.488, 14.96], [3.088, 5.816, 10.647], [1.53, 10.759, 15.935], [3.03, 7.819, 5.865], [0.044, 4.913, 8.243], [0.858, 9.437, 13.708], [10.166, 5.139, 11.388], [7.954, 0.56, 9.702], [4.74, 5.618, 10.642], [5.058, 9.842, 14.702], [4.617, 9.996, 6.033], [5.6, 1.878, 5.519], [1.66, 4.864, 8.299], [2.139, 3.711, 7.267], [5.871, 8.916, 13.71], [7.603, 9.293, 11.685], [8.683, 5.348, 12.075], [2.498, 8.717, 9.242], [7.954, 4.515, 5.777], [6.164, 5.041, 9.934], [3.749, 8.804, 8.214], [10.024, 2.492, 7.198], [2.183, 3.877, 5.646], [3.375, 2.67, 14.956], [4.959, 3.397, 7.592], [1.254, 2.923, 11.18], [0.948, 4.29, 12.026], [3.728, 3.622, 5.216], [8.817, 10.15, 5.913], [9.662, 0.844, 5.181], [1.021, 2.878, 5.051], [1.15, 9.013, 8.211], [9.933, 1.523, 18.874], [6.435, 6.213, 8.825], [2.187, 6.271, 7.704], [8.555, 4.257, 13.234], [4.252, 2.04, 13.767], [5.723, 0.973, 7.991], [9.272, 8.698, 9.71], [2.513, 9.91, 10.307], [6.803, 7.678, 8.064], [1.872, 5.429, 5.238], [10.202, 9.527, 8.695], [5.679, 7.827, 6.895], [10.12, 5.942, 15.923], [5.149, 3.364, 5.964], [10.038, 2.383, 5.57], [9.385, 9.998, 7.414], [8.171, 4.303, 7.392], [5.798, 0.552, 6.409], [3.909, 1.946, 9.652], [9.48, 3.697, 8.14], [8.848, 3.365, 5.031], [-0.002, 0.499, 9.594], [4.233, 8.568, 6.7], [7.88, 9.506, 10.151], [9.177, 2.939, 9.529], [7.244, 10.468, 6.03], [8.555, 5.945, 5.26], [9.135, 7.288, 5.98], [2.308, 5.297, 11.981], [5.198, 2.349, 8.783], [8.223, 7.359, 7.338], [0.26, 7.228, 6.157], [1.817, 6.752, 6.193], [8.934, 8.699, 5.178], [9.253, 1.448, 10.227], [0.884, 1.824, 23.52], [7.331, 5.196, 19.814], [3.478, 3.574, 22.435], [3.234, 8.851, 19.633], [8.727, 7.074, 22.412], [3.387, 6.877, 17.855], [2.362, 5.322, 22.139], [7.492, 8.515, 18.13], [7.607, 5.325, 22.127], [9.916, 4.141, 15.096], [4.849, 3.578, 23.908], [7.291, 10.568, 23.945], [6.143, 1.822, 23.531], [6.141, 0.513, 19.718], [3.479, 7.076, 22.432], [7.972, 1.639, 19.516], [8.725, 10.574, 22.411], [2.036, 3.571, 23.956], [8.407, 6.828, 12.651], [1.962, 1.821, 18.334], [1.762, 9.386, 18.53], [6.144, 5.324, 23.528], [10.094, 3.573, 23.887], [0.888, 5.321, 23.522], [0.268, 6.984, 18.222], [0.522, 3.058, 16.3], [2.045, 4.599, 18.276], [4.888, 1.83, 21.949], [4.889, 8.824, 21.948], [7.292, 7.074, 23.942], [2.034, 7.074, 23.948], [7.543, 1.308, 17.57], [7.608, 8.823, 22.124], [10.136, 1.827, 21.93], [8.757, 3.638, 20.227], [5.442, 5.235, 15.837], [10.136, 8.828, 21.932], [5.687, 9.62, 16.192], [3.473, 3.521, 20.303], [6.145, 8.821, 23.526], [0.674, 10.759, 17.725], [7.292, 3.575, 23.944], [0.888, 8.825, 23.519], [3.14, 6.994, 20.409], [3.477, 10.577, 22.431], [4.848, 10.577, 23.903], [3.519, 10.724, 20.302], [2.033, 10.574, 23.952], [1.63, 6.476, 16.878], [9.639, 9.544, 17.164], [4.643, 1.885, 19.612], [5.52, 5.532, 18.907], [10.095, 7.075, 23.886], [4.848, 7.075, 23.908], [4.401, 2.634, 17.709], [7.779, 10.076, 16.536], [4.484, 6.416, 13.363], [3.602, 5.397, 19.362], [8.439, 10.346, 20.328], [9.087, 7.258, 17.292], [8.725, 3.574, 22.412], [2.445, 3.086, 16.793], [2.36, 1.826, 22.137], [10.136, 5.322, 21.934], [8.134, 8.051, 15.644], [2.363, 8.827, 22.138], [4.886, 5.328, 21.949], [8.197, 10.742, 14.725], [10.092, 10.58, 23.885], [7.607, 1.823, 22.133], [5.215, 3.302, 13.362], [6.88, 9.019, 19.993], [0.727, 4.012, 13.577], [2.579, 5.011, 15.74], [7.573, 2.108, 13.456], [2.453, 1.349, 10.841], [0.757, 3.05, 19.878], [7.758, 7.081, 20.351], [6.412, 3.131, 19.482], [6.106, 7.402, 12.16], [3.412, 1.439, 12.527], [5.612, 7.322, 17.09], [8.187, 3.176, 15.461], [7.938, 5.599, 17.932], [7.349, 5.228, 11.043], [4.138, 4.894, 14.422], [5.095, 8.605, 19.057], [3.466, 9.659, 14.593], [9.147, 8.891, 13.648], [6.099, 3.418, 9.702], [1.765, 8.064, 15.757], [6.516, 3.538, 17.035], [9.139, 1.538, 11.808]]}, "notes_on_the_results": {"known_limit": "Where our DFT code holds a lanthanide's 4f shell in the core, it uses pslibrary's PAW files with an added f projector. That projector was set by agreement with VASP, so a repeat in VASP isn't wholly independent. "}, "run_times": ["melt and quench of 2 cells with the learned potential PET-MAD, 64 runs (165 atoms): 2,134 to 5,197 s each on 4 vCPUs (AMD EPYC, Intel Xeon).", "r²SCAN relaxation in our DFT code, 128 runs (165 atoms): 143 to 984 s each on 16 vCPUs (AMD EPYC, Intel Xeon).", "HSE06 single point in our DFT code, 4 runs (165 atoms): 661 to 1,002 s each on 16 vCPUs (AMD EPYC, Intel Xeon)."]}